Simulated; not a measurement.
{"formula": "C14H15N5O4", "space_group": "P-1", "property": "electric field gradients and quadrupole couplings", "method": {"name": "r²SCAN+rVV10", "program": "dft", "known_error": "In our tests on 74 crystals, 83 quadrupole couplings of various elements lay typically 10% from the measured ones, and within 25% four times in five, though small ones can be far off."}, "notes": ["The gradients are for atoms at rest. Vzz is the tensor's principal value of largest size. A coupling is the size of eQVzz/h, for the isotope's tabulated quadrupole moment Q (Stone, IAEA, INDC(NDS)-0833, 2021). A site's number counts its element's sites in the structure's order.", "Our tests had no ²H, and no ¹⁴N in a molecule. Where water or a CH₃, NH₃ or NH₄ group turns, a measured coupling is an average, and can be far smaller."], "caution": "Some of these results are doubtful; see the notes after them.", "structure": {"cell": {"a": 4.273, "b": 12.724, "c": 13.041, "alpha": 84.15, "beta": 88.78, "gamma": 84.43}, "sites": [["C", "2i", 0.0459, 0.1578, 0.0234], ["C", "2i", 0.094, 0.5842, 0.3065], ["C", "2i", 0.1346, 0.2862, 0.264], ["C", "2i", 0.2966, 0.2331, 0.4903], ["C", "2i", 0.2787, 0.9298, 0.683], ["C", "2i", 0.2887, 0.2984, 0.9282], ["C", "2i", 0.3108, 0.6239, 0.2288], ["C", "2i", 0.3303, 0.9036, 0.5839], ["C", "2i", 0.351, 0.405, 0.9192], ["C", "2i", 0.3636, 0.1979, 0.3033], ["C", "2i", 0.3765, 0.7302, 0.219], ["C", "2i", 0.388, 0.3461, 0.4883], ["C", "2i", 0.4274, 0.2306, 0.8583], ["C", "2i", 0.4507, 0.5572, 0.158], ["H", "2i", 0.0274, 0.5038, 0.3035], ["H", "2i", 0.0439, 0.8705, 0.0454], ["H", "2i", 0.0817, 0.7096, 0.6899], ["H", "2i", 0.0412, 0.2357, 0.4867], ["H", "2i", 0.1276, 0.8482, 0.9146], ["H", "2i", 0.0823, 0.2793, 0.1839], ["H", "2i", 0.2385, 0.3606, 0.2687], ["H", "2i", 0.2652, 0.1113, 0.0477], ["H", "2i", 0.2434, 0.4565, 0.9739], ["H", "2i", 0.2301, 0.935, 0.5106], ["H", "2i", 0.266, 0.7835, 0.2716], ["H", "2i", 0.296, 0.4795, 0.564], ["H", "2i", 0.3668, 0.1885, 0.5634], ["H", "2i", 0.3853, 0.1478, 0.8644], ["H", "2i", 0.4006, 0.4749, 0.1626], ["O", "2i", 0.0334, 0.0276, 0.8035], ["O", "2i", 0.1163, 0.9402, 0.3558], ["O", "2i", 0.0933, 0.2682, 0.0055], ["O", "2i", 0.4141, 0.6179, 0.5729], ["N", "2i", 0.0253, 0.358, 0.6244], ["N", "2i", 0.0534, 0.0105, 0.7131], ["N", "2i", 0.2365, 0.4036, 0.5579], ["N", "2i", 0.4397, 0.1782, 0.4065], ["N", "2i", 0.467, 0.8678, 0.7521]], "relaxed_in": "r²SCAN+rVV10", "starting_structure": "a measured one from the Crystallography Open Database"}, "values": {"sites": {"C1": {"Vzz_1e21_V_per_m2": 4.9, "asymmetry": 0.1}, "C2": {"Vzz_1e21_V_per_m2": 2.69, "asymmetry": 0.47}, "C3": {"Vzz_1e21_V_per_m2": 1.27, "asymmetry": 0.6}, "C4": {"Vzz_1e21_V_per_m2": 3.37, "asymmetry": 0.31}, "C5": {"Vzz_1e21_V_per_m2": 2.07, "asymmetry": 0.04}, "C6": {"Vzz_1e21_V_per_m2": -3.63, "asymmetry": 0.09}, "C7": {"Vzz_1e21_V_per_m2": 1.75, "asymmetry": 0.63}, "C8": {"Vzz_1e21_V_per_m2": -2.56, "asymmetry": 0.06}, "C9": {"Vzz_1e21_V_per_m2": 2.0, "asymmetry": 0.33}, "C10": {"Vzz_1e21_V_per_m2": -2.48, "asymmetry": 0.09}, "C11": {"Vzz_1e21_V_per_m2": 3.36, "asymmetry": 0.11}, "C12": {"Vzz_1e21_V_per_m2": 3.11, "asymmetry": 0.38}, "C13": {"Vzz_1e21_V_per_m2": 2.2, "asymmetry": 0.31}, "C14": {"Vzz_1e21_V_per_m2": 2.91, "asymmetry": 0.22}, "H1": {"Vzz_1e21_V_per_m2": 2.69, "asymmetry": 0.1, "isotope": "2H", "quadrupole_coupling_size_MHz": 0.186, "highest_NQR_line_MHz": 0.144}, "H2": {"Vzz_1e21_V_per_m2": 2.7, "asymmetry": 0.08, "isotope": "2H", "quadrupole_coupling_size_MHz": 0.186, "highest_NQR_line_MHz": 0.144}, "H3": {"Vzz_1e21_V_per_m2": 2.71, "asymmetry": 0.05, "isotope": "2H", "quadrupole_coupling_size_MHz": 0.187, "highest_NQR_line_MHz": 0.142}, "H4": {"Vzz_1e21_V_per_m2": 2.71, "asymmetry": 0.07, "isotope": "2H", "quadrupole_coupling_size_MHz": 0.187, "highest_NQR_line_MHz": 0.144}, "H5": {"Vzz_1e21_V_per_m2": 2.69, "asymmetry": 0.09, "isotope": "2H", "quadrupole_coupling_size_MHz": 0.186, "highest_NQR_line_MHz": 0.144}, "H6": {"Vzz_1e21_V_per_m2": 2.76, "asymmetry": 0.04, "isotope": "2H", "quadrupole_coupling_size_MHz": 0.191, "highest_NQR_line_MHz": 0.145}, "H7": {"Vzz_1e21_V_per_m2": 2.8, "asymmetry": 0.02, "isotope": "2H", "quadrupole_coupling_size_MHz": 0.193, "highest_NQR_line_MHz": 0.146}, "H8": {"Vzz_1e21_V_per_m2": 2.69, "asymmetry": 0.09, "isotope": "2H", "quadrupole_coupling_size_MHz": 0.186, "highest_NQR_line_MHz": 0.144}, "H9": {"Vzz_1e21_V_per_m2": 2.91, "asymmetry": 0.07, "isotope": "2H", "quadrupole_coupling_size_MHz": 0.201, "highest_NQR_line_MHz": 0.154}, "H10": {"Vzz_1e21_V_per_m2": 2.76, "asymmetry": 0.09, "isotope": "2H", "quadrupole_coupling_size_MHz": 0.191, "highest_NQR_line_MHz": 0.147}, "H11": {"Vzz_1e21_V_per_m2": 2.81, "asymmetry": 0.04, "isotope": "2H", "quadrupole_coupling_size_MHz": 0.194, "highest_NQR_line_MHz": 0.148}, "H12": {"Vzz_1e21_V_per_m2": 2.69, "asymmetry": 0.23, "isotope": "2H", "quadrupole_coupling_size_MHz": 0.186, "highest_NQR_line_MHz": 0.15}, "H13": {"Vzz_1e21_V_per_m2": 2.68, "asymmetry": 0.08, "isotope": "2H", "quadrupole_coupling_size_MHz": 0.185, "highest_NQR_line_MHz": 0.142}, "H14": {"Vzz_1e21_V_per_m2": 2.88, "asymmetry": 0.08, "isotope": "2H", "quadrupole_coupling_size_MHz": 0.199, "highest_NQR_line_MHz": 0.153}, "H15": {"Vzz_1e21_V_per_m2": 2.9, "asymmetry": 0.07, "isotope": "2H", "quadrupole_coupling_size_MHz": 0.2, "highest_NQR_line_MHz": 0.154}, "O1": {"Vzz_1e21_V_per_m2": -22.6, "asymmetry": 0.63, "isotope": "17O", "quadrupole_coupling_size_MHz": 14.0, "highest_NQR_line_MHz": 3.94}, "O2": {"Vzz_1e21_V_per_m2": -20.6, "asymmetry": 0.93, "isotope": "17O", "quadrupole_coupling_size_MHz": 12.8, "highest_NQR_line_MHz": 3.41}, "O3": {"Vzz_1e21_V_per_m2": 16.9, "asymmetry": 0.63, "isotope": "17O", "quadrupole_coupling_size_MHz": 10.4, "highest_NQR_line_MHz": 2.94}, "O4": {"Vzz_1e21_V_per_m2": -13.2, "asymmetry": 0.49, "isotope": "17O", "quadrupole_coupling_size_MHz": 8.19, "highest_NQR_line_MHz": 2.36}, "N1": {"Vzz_1e21_V_per_m2": -10.1, "asymmetry": 0.62, "Vzz_axis": "at 40° to its shortest bond (to C)", "isotope": "14N", "quadrupole_coupling_size_MHz": 4.98, "highest_NQR_line_MHz": 4.51}, "N2": {"Vzz_1e21_V_per_m2": -2.09, "asymmetry": 0.37, "Vzz_axis": "at 59° to its shortest bond (to O)", "isotope": "14N", "quadrupole_coupling_size_MHz": 1.03, "highest_NQR_line_MHz": 0.872}, "N3": {"Vzz_1e21_V_per_m2": -7.95, "asymmetry": 0.65, "Vzz_axis": "at 88° to the line to its nearest atom, an H", "isotope": "14N", "quadrupole_coupling_size_MHz": 3.93, "highest_NQR_line_MHz": 3.58}, "N4": {"Vzz_1e21_V_per_m2": -5.09, "asymmetry": 0.19, "Vzz_axis": "at 89° to its shortest bond (to C)", "isotope": "14N", "quadrupole_coupling_size_MHz": 2.52, "highest_NQR_line_MHz": 2.0}, "N5": {"Vzz_1e21_V_per_m2": -7.96, "asymmetry": 0.13, "Vzz_axis": "along c", "isotope": "14N", "quadrupole_coupling_size_MHz": 3.93, "highest_NQR_line_MHz": 3.08}}}, "ground_state": {"method": "r²SCAN+rVV10", "program": "dft", "energy_above_hull_meV_per_atom": 326, "magnetic_order": "none"}, "notes_on_the_results": {"notes": ["By Löwdin's projections, N1's p orbital along the axis of Vzz holds 1.57 electrons, and the two across it 1.11 each on average; N3's p orbital along the axis of Vzz holds 1.56 electrons, and the two across it 1.19 each on average; N5's p orbital along the axis of Vzz holds 1.57 electrons, and the two across it 1.17 each on average. These counts move charge from anions to cations, so they compare only between sites with like neighbours, and to about 0.03 electron. In our tests such counts followed large changes of a gradient, but not always those of about 10%.", "Where the asymmetry is near 1, Vzz's sign and axis say little.", "The remaining notes are on the crystal's structure and ground state.", "In our tests on crystals of molecules, so narrow a gap in r²SCAN+rVV10 was typically 25 to 40% narrower than HSE06's, which may itself be too narrow."]}, "run_times": {"this_property": ["r²SCAN+rVV10 single point with electric field gradients (76 atoms, 64 k-points): 28 s on 16 vCPUs (AMD EPYC).", "r²SCAN+rVV10 single point (76 atoms, 64 k-points): 38 s on 16 vCPUs (AMD EPYC).", "Together these used 18 vCPU-minutes."]}}